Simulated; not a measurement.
{"formula": "RbBa2RuO5", "space_group": "Immm", "property": "refractive index and optical absorption", "method": {"name": "r²SCAN by independent particles, moved to HSE06's gap, without excitons, local fields, phonons or spin–orbit coupling", "program": "dft", "known_error": "We have no test on magnets, and in our tests on 54 other crystals with direct gaps over 1.2 eV, it missed the refractive index measured below the gap by 3% on average."}, "notes": ["In a magnet one shift for all transitions is crude, and those within an ion's own shell, which colour many such crystals, are missing.", "The onsets share the error of HSE06's gap. In our one test on a magnet of a 4d or 5d metal HSE06's gap was about 2 eV wider than the measured one, and in 44 magnetic insulators of 3d metals it missed by 0.7 eV on average.", "The remaining notes are on the crystal's structure and ground state.", "r²SCAN can choose the wrong magnetic order, or give one to a crystal that really has none."], "caution": "Some of these results are doubtful; see the notes after them.", "structure": {"cell": {"a": 3.973, "b": 6.472, "c": 11.946}, "sites": [["Rb", "2a", 0, 0, 0], ["Ba", "4j", 0.5, 0, 0.2773], ["Ru", "2c", 0.5, 0.5, 0], ["O", "2d", 0.5, 0, 0.5], ["O", "8l", 0, 0.2091, 0.3794]], "relaxed_in": "r²SCAN", "starting_structure": "a calculated one from the Alexandria database"}, "values": {"refractive_index_at_long_wavelengths": 2.21, "electronic_permittivity": 4.89, "refractive_index_at_589_nm": 2.38, "refractive_index_at_589_nm_by_polarisation": {"along a": 2.56, "along b": 2.23, "along c": 2.35}, "birefringence_at_long_wavelengths": 0.174, "birefringence_at_589_nm": 0.329, "abbe_number": null, "onset_of_direct_absorption_at_1_per_μm_eV": 2.74, "onset_above_band_gap_eV": 0.13, "onset_of_direct_absorption_at_10_per_μm_eV": 2.81, "direct_absorption_at_589_nm_per_μm": 0, "efficiency_of_an_ideal_solar_cell_0.5_μm_thick_by_direct_absorption_percent": 7.4}, "ground_state": {"method": "r²SCAN", "program": "dft", "energy_above_hull_meV_per_atom": 14, "magnetic_order": "antiferromagnetic"}, "notes_on_the_results": {"notes": ["Every transition is moved up by 1.28 eV, which makes the least direct gap 2.74 eV, as in HSE06. The band gap in HSE06 is 2.61 eV, and without phonons nothing is absorbed between the two.", "The transition across r²SCAN's least direct gap is weak: its Kane energy 2|p|²/m is 0.06 eV, as a mean over polarisations (0.17 along a, 0.00 along b and 0.01 along c). No transition at that point up to 3.0 eV higher has a mean Kane energy of 1 eV. But absorption is strong just above that gap, so the transition across the least direct gap doesn't describe the edge.", "The polarisations' onsets lie close together: their spread, from where one reaches 1 per μm to where all do, is 0.07 eV.", "Up to 10 eV, the mean ε₂, smoothed by 0.1 eV, has 5 peaks, of which the lowest in energy and the most prominent are 4.2 at 3.0 eV, 7.9 at 4.2 eV, 5.6 at 6.7 eV and 5.2 at 7.7 eV.", "The mean index rises by 0.2329 from 656 to 486 nm, for an Abbe number of 5.9, which doesn't count, since the crystal absorbs at or near those wavelengths.", "Sunlight (AM1.5G) offers 4.9 mA/cm² above the band gap of 2.61 eV, of which a film 500 nm thick on a mirror, with no reflection at its front, absorbs 3.5 by direct transitions. With only the radiative loss of a perfect absorber with that gap, a film's efficiency would be 7.4%.", "The order of its spins splits polarisations that the given structure makes alike, so the spread of the onsets is unsure, and the birefringence may owe something to that order.", "The remaining notes are on the crystal's structure and ground state.", "Without a U, the gap in r²SCAN of a compound with moments on an open d shell can be several times too narrow.", "The ground state leaves out spin–orbit coupling, which is strong on Ru, and can change or remove the moments, and with them the order and any gap."]}, "run_times": {"this_property": ["HSE06 single point with band energies (18 atoms, 3×3×3 k-mesh, bands at 6 k-points, spin-polarised): 67 s on 16 vCPUs (Intel Xeon).", "r²SCAN single point with independent-particle optics (18 atoms, 135 k-points, 167 bands, k·p interpolation between the k-points, spin-polarised): 1.8 min on 16 vCPUs (Intel Xeon).", "r²SCAN single point with independent-particle optics (18 atoms, 135 k-points, 1 k-point for the optics, 55 empty bands, spin-polarised): 47 s on 16 vCPUs (Intel Xeon).", "Together these used 59 vCPU-minutes."]}}